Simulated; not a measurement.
{"formula": "CoSi2", "space_group": "Fm-3m", "property": "core-level shift in X-ray photoemission", "of": {"line": "Co 2p", "reference": "CoTe₂, in space group 164"}, "method": {"name": "r²SCAN without spin–orbit coupling, with a core electron lifted to the Fermi level on one atom in a supercell of 48 atoms, and the valence electrons relaxed (ΔSCF). Our own script subtracts the reference crystal's result", "program": "VASP 6.6.1", "known_error": "In our tests on 43 lines of metals it missed the measured shifts by 0.3 eV on average, and Pd's and Pt's in intermetallics were about 0.6 too high."}, "notes": ["A positive shift is a higher binding energy than the reference's. The initial-state part is from the level's depth in the ground state, and the screening part is positive where the hole is screened less well than in the reference. Satellites, vibrations and surfaces are left out.", "The level's depth is from the crystal's own cell, and the screening part from two runs of the supercell with the same settings, with the hole and without. There the hole's atom is a species of its own, and the others may have softer PAW files.", "The reference was calculated at its structure as relaxed in r²SCAN+rVV10."], "structure": {"cell": {"a": 5.315}, "sites": [["Co", "4a", 0, 0, 0], ["Si", "8c", 0.25, 0.25, 0.25]], "relaxed_in": "r²SCAN", "starting_structure": "a measured one from the Crystallography Open Database"}, "values": {"binding_energy_from_the_fermi_level_eV": 778.5, "binding_energy_shift_eV": 0.44, "initial_state_part_eV": 0.29, "screening_part_eV": 0.15, "counted_from": "the Fermi level", "reference_counted_from": "the Fermi level"}, "ground_state": {"method": "r²SCAN", "program": "our DFT code", "energy_above_hull_meV_per_atom": 0, "magnetic_order": "none"}, "run_times": {"this_property": ["VASP, r²SCAN ground state with its core levels, 2 runs (3 atoms): 21 s (18×18×18 k-mesh) and 1.9 min (3,600 k-points) on 16 vCPUs (AMD EPYC).", "VASP, r²SCAN ΔSCF core-level binding energy from a ground state and a core-hole run, 2 runs: 4.1 min (48 atoms, 32 k-points) and 18 min (54 atoms, 25 k-points) on 16 vCPUs (AMD EPYC).", "Together these used 6.5 vCPU-hours.", "Its runs, timed or not, include those on its reference."]}}